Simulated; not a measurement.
{"formula": "Ca2SiO4", "space_group": "P2_1/c", "property": "point defect", "of": {"defect": "Cl on O's site", "site": ["O", "4e", 0.1499, 0.1679, 0.1375]}, "method": {"name": "DD-RSH-CAM supercell at one k-point, with the atoms held where r²SCAN left them after a search in PBEsol, and corrected for its size", "program": "VASP 6.6.1, with our DFT code for the band gap and the permittivities, and pydefect 0.10.1 for the correction", "known_error": "Seventeen donors' levels were 0.19 eV from measured ones on average, but the six deeper than 0.1 eV were 0.4 off and the worst 1.7."}, "notes": ["Only the nearest neighbours are listed, so longer bonds may be left out.", "In our tests on nine oxides of Zn, Cd or main-group metals, DD-RSH-CAM's gap was always wider than the measured one, by 0.7 eV on average. So this gap may be too wide, and levels may lie nearer one edge or both than is given.", "The remaining notes are on the crystal's structure and ground state.", "A real form can lie above another if it is made at high pressure or temperature. DFT can also misrank two forms, as r²SCAN puts rutile above anatase, and hcp Co above bcc.", "The gap in r²SCAN is typically 20 to 30% too narrow, by our tests."], "caution": "Some of these results are doubtful; see the notes after them.", "values": {"host_band_gap_eV": 8.56, "stable_charges": null, "transition_levels": [{"charges": "+1/-1", "above_valence_band_eV": null, "below_conduction_band_eV": null}]}, "structure": {"cell": {"a": 5.505, "b": 6.738, "c": 10.387, "beta": 117.03}, "sites": [["Ca", "4e", 0.017, 0.0023, 0.2985], ["Ca", "4e", 0.2952, 0.6562, 0.5688], ["Si", "4e", 0.3494, 0.2184, 0.5817], ["O", "4e", 0.1499, 0.1679, 0.1375], ["O", "4e", 0.2752, 0.1704, 0.9271], ["O", "4e", 0.2755, 0.5138, 0.0583], ["O", "4e", 0.3287, 0.7501, 0.3066]], "relaxed_in": "r²SCAN", "starting_structure": "a measured one from the Crystallography Open Database"}, "ground_state": {"method": "r²SCAN", "program": "our DFT code", "energy_above_hull_meV_per_atom": 14, "magnetic_order": "none"}, "notes_on_the_results": {"notes": ["Charges from +1 to −1 were calculated, in a supercell of 112 atoms whose images lie 11.5 Å apart. There, at one mean-value k-point, away from Γ, VASP relaxed ten defect structures with PBEsol, and then, with r²SCAN, the best at each charge that the defect held. A relaxation stops, often at its first step in the second functional, once it is predicted to gain under 4 meV more in the first or 8 meV in the second, and that gain is counted. One that runs out of steps may have up to 50 meV left. The size correction (after Kumagai and Oba) uses a static permittivity of 11.0 to 13.6 by axis. Of three sites it is on the one that is lowest at a charge of +1, by 0.94 and 1.07 eV in PBEsol. Its other charges were started only there, and on another site its levels may differ. Of the four sites that O has, only three were calculated.", "VASP then ran DD-RSH-CAM on two of the defect's structures and on the perfect cell, with the atoms held. Those are the states that were stable in r²SCAN or might become so, and the hybrid hasn't tested any other charge. The valence-band top is the perfect cell's highest level, moved by r²SCAN's step from its k-point to the true top, and the gap of 8.6 eV is DD-RSH-CAM's by our DFT code. DD-RSH-CAM's share of exact exchange falls from 100% at short range to 32% at long range, which is the inverse of the crystal's electronic permittivity, and is half way between at 0.3 Å.", "As the Fermi level rises through the gap, the defect's charge seems to go from +1 to −1. (+1/−1) isn't settled: at a charge of 0, the search for a trapped electron found only one that has at most a quarter of its orbital on any one atom, and whose depth this method can't give. Such a carrier can still be a small polaron that one atom shares with its neighbours. By r²SCAN or r²SCAN+rVV10, with the self-interaction taken out, most that we examined had over two thirds of their orbital on seven atoms. Whatever that state's energy, the charges +1 and −1 cross 7.11 eV above the valence-band top and 1.45 eV below the conduction-band bottom, so the donor level is at least that deep. The charge of −1 may not be stable at all, since the state at a charge of 0 may lie lower.", "Counting from the valence-band top, the study from r²SCAN's energies, in HSE06's gap of 6.6 eV, has (+1/−1) unsettled at 5.56 eV. Not all of that study's levels are settled.", "At a charge of +1, it has 4 Ca at 2.56 to 2.71 Å, 1 Si at 2.73 Å and 5 O at 2.89 to 3.02 Å, where O had 1 Si at 1.64 Å, 4 Ca at 2.39 to 2.63 Å and 5 O at 2.57 to 3.00 Å, and one Si atom has moved 1.0 Å away from the defect's site. At a charge of −1, it has 4 Ca at 2.53 to 2.70 Å, 5 O at 2.83 to 2.99 Å and 1 Si at 2.89 Å, where O had 1 Si at 1.64 Å, 4 Ca at 2.39 to 2.63 Å and 5 O at 2.57 to 3.00 Å, and one O atom has moved 1.1 Å away from the defect's site.", "The remaining notes are on the crystal's structure and ground state.", "The crystal lies 14 meV per atom above another structure of this formula, a measured one (COD 9014595) in space group Pnma."]}, "run_times": {"this_property": ["Our DFT code, r²SCAN DFPT permittivity and Born charges with their ground state (28 atoms, 30 k-points, further k-points of its own for the field's response): 10 s on 16 vCPUs (AMD EPYC).", "Our DFT code, RPA@r²SCAN dielectric matrix at one q-point with its ground state (28 atoms, 2 k-points, 1,432 empty bands, 150 eV screening cutoff): 42 s on 16 vCPUs (AMD EPYC).", "Our DFT code, DD-RSH-CAM single point (28 atoms, 18 k-points): 80 s on 16 vCPUs (AMD EPYC).", "Our DFT code, r²SCAN single point (28 atoms, 30 k-points): 12 s on 4 vCPUs (AMD EPYC).", "Our DFT code, HSE06 single point (28 atoms, 18 k-points): 55 s on 16 vCPUs (AMD EPYC).", "Our DFT code, r²SCAN single point with band energies (28 atoms, 72 k-points, bands at 4 k-points): 8 s on 16 vCPUs (AMD EPYC).", "Our DFT code, r²SCAN DFPT Γ-point phonons, permittivity and Born charges with their ground state (28 atoms, 30 k-points, further k-points of its own for the field's response): 61 s on 16 vCPUs (AMD EPYC).", "pydefect, finite-size charge corrections, 16 runs: 2 to 4 s each on 4 vCPUs, summing to 42 s.", "Its runs, timed or not, include those on the perfect crystal, and the semilocal search for the defect's structures."]}}